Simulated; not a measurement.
{"formula": "CuNbF6", "space_group": "Fm-3m", "property": "surface energy and band edges", "of": {"face": "(1 0 0)", "termination": "F, with CuNbF4 at 1.92 Å beneath it as cut"}, "method": {"name": "r²SCAN on a slab, with HSE06 for the band edges that are marked so", "program": "dft", "known_error": "In our tests on ten faces, ionisation energies were on average 0.4 eV off in HSE06 and 0.8 in r²SCAN, and up to 1.1 and 1.7 too low (MgO), and seven faces' affinities 0.3 and 0.4 eV off on average, and up to 0.9 and 1.2; the surface energy is untested."}, "notes": ["The band edges are the crystal's own, and leave out the face's states in the gap.", "The cut breaks 6.1 Cu–F (2.15 Å) bonds per nm², for the two new faces together.", "The slab is bare and stoichiometric. A learned potential (PET-OMat) chose its cut and starting positions, from which r²SCAN relaxed it, with its middle held. A reconstruction may have been missed.", "The remaining notes are on the crystal's structure and ground state.", "r²SCAN puts Cu's and Ag's filled d levels too high, so such a compound's gap is typically 1 to 2 eV too narrow, and can close."], "caution": "Some of these results are doubtful; see the notes after them.", "values": {"surface_energy_J_per_m2": 0.12, "ionisation_energy_eV": 5.19, "electron_affinity_eV": 4.49, "ionisation_energy_hse06_eV": 6.26, "electron_affinity_hse06_eV": 4.3, "gap_at_face_eV": 0.58, "empty_surface_states_below_conduction_bottom_eV": 0.12, "tensile_surface_stress_averaged_over_directions_N_per_m": 1.1, "outer_atoms_move_out_from_slab_middle_A": {"F": 0.08}}, "structure": {"cell": {"a": 8.13}, "sites": [["Cu", "4a", 0, 0, 0], ["Nb", "4b", 0.5, 0.5, 0.5], ["F", "24e", 0.2643, 0, 0]], "relaxed_in": "r²SCAN", "starting_structure": "a calculated one from the Open Quantum Materials Database", "slab": {"atoms": 40, "thickness_A": 20.3, "surface_cell": {"a": 5.75, "b": 5.75, "gamma": 90.0}}}, "ground_state": {"method": "r²SCAN", "program": "dft", "energy_above_hull_meV_per_atom": 46, "magnetic_order": "none"}, "notes_on_the_results": {"notes": ["The face is weakly bound and r²SCAN lacks long-range dispersion forces, so its surface energy may be too low."]}, "run_times": {"this_property": ["The learned potential PET-OMat, first guess at the structure, which DFT may not use (8 atoms): 10 s on 4 vCPUs (AMD EPYC).", "The learned potential PET-OMat, screening and relaxations of candidate slabs, 3 runs (at most 128 atoms): from 2.8 min (1 face) to 8.0 min (7 faces) on 16 vCPUs (AMD EPYC), summing to 14 min.", "r²SCAN relaxation in a fixed cell, 6 runs (cell with vacuum): from 10 s (24 atoms, 16 k-points, 4 steps) to 62 s (80 atoms, 12 k-points, 7 steps) on 16 vCPUs (AMD EPYC), summing to 2.8 min.", "r²SCAN single point, 6 runs: from 10 s (8 atoms, 225 k-points) to 27 s (16 atoms, 120 k-points) on 4 vCPUs (AMD EPYC), summing to 98 s.", "r²SCAN single point, 6 runs (cell with vacuum): from 12 s (48 atoms, 15 k-points) to 37 s (80 atoms, 15 k-points) on 16 vCPUs (AMD EPYC), summing to 2.0 min.", "r²SCAN single point with band energies, 3 runs (cell with vacuum): from 26 s (40 atoms, 25 k-points, bands at 17 k-points) to 97 s (48 atoms, 20 k-points, bands at 22 k-points) on 16 vCPUs (AMD EPYC), summing to 3.1 min.", "r²SCAN single point with band energies (8 atoms, 5×5×5 k-mesh, bands at 1 k-point): 4 s on 4 vCPUs (AMD EPYC).", "HSE06 single point with band energies (8 atoms, 5×5×5 k-mesh, bands at 1 k-point): 10 s on 16 vCPUs (AMD EPYC).", "HSE06 single point, 3 runs (cell with vacuum): from 24 s (24 atoms, 9 k-points) to 74 s (48 atoms, 6 k-points) on 16 vCPUs (AMD EPYC), summing to 2.1 min.", "Together these used 6.7 vCPU-hours.", "These runs were for 3 cuts of its faces together."]}}